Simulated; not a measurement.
{"formula": "Cu2Mn(AsO4)2", "space_group": "P-1", "property": "electronic permittivity and Born charges", "method": {"name": "HSE06 perturbation theory, with the ions held, on the structure from r²SCAN+U (U = 1.7 eV on Mn), in its magnetic order", "program": "dft", "known_error": "In our tests of HSE06 on 15 magnetic insulators, beside four in which it gave no value or didn't finish, the electronic permittivity was typically 6% from the measured one, and no crystal's mean error was much over 10%, except in two compounds of Eu, whose values were 20 and 51% too high."}, "notes": ["The indices and the reflectance, at normal incidence, hold well below the gap and above the vibrations, and the polarisability is by Clausius and Mossotti's relation. A single permittivity is a mean over directions, and the single index and the reflectance follow from the mean electronic permittivity. The principal indices are listed lowest first, and the birefringence is their spread.", "Tensors have x along a and y in the plane of a and b, and a Born tensor is that of the atom at its site's listed position, with a row for each direction of the field. An element's sites are numbered in the structure's order.", "The structure's stability wasn't tested in HSE06.", "The remaining notes are on the crystal's structure and ground state.", "r²SCAN binds monovalent Cu in oxides too weakly against divalent Cu and the metal, by about 0.1 eV for each Cu atom in our test against measurement. So it makes Cu₂O unstable against CuO and Cu, though the real one is stable.", "r²SCAN+U can choose the wrong magnetic order, or give one to a crystal that really has none."], "caution": "Some of these results are doubtful; see the notes after them.", "values": {"electronic_permittivity": 3.62, "refractive_index": 1.9, "principal_refractive_indices": [1.863, 1.904, 1.94], "birefringence": 0.077, "reflectance_below_the_gap": 0.097, "electronic_polarisability_Å3_per_formula_unit": 17.4, "electronic_permittivity_tensor": [[3.64, -0.01, 0.11], [-0.01, 3.59, 0.1], [0.11, 0.1, 3.63]], "born_charges_e": [{"site": "Cu", "mean": 2.37, "tensor": [[2.31, 0.24, 0.05], [-0.21, 2.07, -0.03], [0.3, 0.02, 2.72]]}, {"site": "Mn", "mean": 2.52, "tensor": [[2.76, -0.01, 0.42], [0.18, 2.93, 0.28], [0.1, -0.12, 1.87]]}, {"site": "As", "mean": 3.62, "tensor": [[3.71, -0.46, 0.06], [0.18, 3.56, 0.36], [-0.24, 0.47, 3.61]]}, {"site": "O1", "mean": -1.72, "tensor": [[-1.97, 0.51, -0.11], [0.37, -1.96, -0.1], [-0.12, -0.06, -1.22]]}, {"site": "O2", "mean": -1.79, "tensor": [[-1.67, -0.28, 0.24], [-0.25, -1.38, -0.06], [0.42, 0.13, -2.32]]}, {"site": "O3", "mean": -1.86, "tensor": [[-2.61, -0.07, -0.23], [-0.25, -1.67, 0.17], [-0.14, 0.21, -1.3]]}, {"site": "O4", "mean": -1.88, "tensor": [[-1.15, 0.06, -0.21], [0.09, -2.08, -0.47], [-0.28, -0.7, -2.41]]}]}, "structure": {"cell": {"a": 5.432, "b": 5.225, "c": 6.318, "alpha": 77.08, "beta": 90.7, "gamma": 64.61}, "sites": [["Cu", "2i", 0.2898, 0.2472, 0.2964], ["Mn", "1a", 0, 0, 0], ["As", "2i", 0.3356, 0.4037, 0.778], ["O", "2i", 0.0943, 0.7528, 0.7043], ["O", "2i", 0.2492, 0.2195, 0.0018], ["O", "2i", 0.3475, 0.6118, 0.1784], ["O", "2i", 0.3592, 0.1948, 0.6022]], "relaxed_in": "r²SCAN+U (U = 1.7 eV on Mn)", "starting_structure": "a calculated one from the Open Quantum Materials Database"}, "ground_state": {"method": "r²SCAN+U", "program": "dft", "energy_above_hull_meV_per_atom": 32, "magnetic_order": "antiferromagnetic"}, "notes_on_the_results": {"notes": ["Where the gap without exact exchange is narrow or closed, as it is here, HSE06's electronic permittivity can be far off.", "The remaining notes are on the crystal's structure and ground state.", "The crystal's relaxation moved far from the starting structure.", "Another structure of this formula, one from OQMD in space group P1, lies 6 meV per atom below the crystal.", "The crystal has moments on Cu, which has no U, and in our tests on such compounds the gap in r²SCAN+U was typically a third of HSE06's."]}, "run_times": {"this_property": ["HSE06 single point (26 atoms, 30 k-points, spin-polarised): 2.0 min on 16 vCPUs (Intel Xeon).", "HSE06 DFPT permittivity and Born charges with their ground state (26 atoms, 30 k-points, further k-points of its own for the field's response, spin-polarised): 14 min on 32 vCPUs (Intel Xeon).", "Together these used 7.8 vCPU-hours."]}}